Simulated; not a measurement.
{"formula": "BaSnO3", "space_group": "Pm-3m", "property": "quasiparticle band gap", "method": {"name": "G₀W₀ from r²SCAN, without phonons or spin–orbit coupling, but for the values that name the coupling", "program": "dft", "known_error": "In our tests on 25 oxides such as SnO₂, CaO and LaAlO₃, G₀W₀ from r²SCAN missed 12 measured band gaps by 0.4 eV on average, either way, and lay 0.3 above 13 edges of absorption."}, "notes": ["For the gap with spin–orbit coupling, each band edge is moved as the coupling moves it in r²SCAN.", "Excitons absorb light below this gap: by some tens of meV in a covalent semiconductor, by up to several tenths of an eV in an oxide, and by 1 to 4 eV where molecular ions or separate groups, such as NO₂⁻ or VO₄³⁻, hold them.", "The DFT code gives the quasiparticle levels, and our own scripts extrapolate them in plane waves and k-points and interpolate them onto a denser mesh of k-points."], "structure": {"cell": {"a": 4.131}, "sites": [["Ba", "1a", 0, 0, 0], ["Sn", "1b", 0.5, 0.5, 0.5], ["O", "3c", 0, 0.5, 0.5]], "relaxed_in": "r²SCAN", "starting_structure": "a calculated one from the Open Quantum Materials Database"}, "values": {"band_gap_eV": 2.97, "gap_type": "indirect", "valence_top_at": "R", "conduction_bottom_at": "Γ", "least_direct_gap_eV": 3.43, "least_direct_gap_at": "Γ", "numerical_error_eV": 0.07, "quasiparticle_weight_at_valence_top": 0.77, "quasiparticle_weight_at_conduction_bottom": 0.84, "gap_between_the_same_states_in_r²SCAN_eV": 1.56, "gap_between_the_same_states_with_bare_exchange_eV": 10.9, "band_gap_with_spin_orbit_eV": 2.97, "least_direct_gap_with_spin_orbit_eV": 3.39}, "measured": ["The measured band gap is 3.17 eV, an indirect gap, at 5 K, by optical absorption, on a single crystal, taken here to be of the form with space group Pm-3m (Galazka et al., Journal of Physics: Condensed Matter, 2017).", "The measured least direct gap is 3.57 eV, an onset not corrected for exciton binding, at 300 K, by electron energy-loss spectroscopy, on a single crystal (Aggoune et al., arXiv:2105.07817, 2021).", "A measured gap includes the effects of vibrations and of spin–orbit coupling, which usually narrow it, and an optical one is lower again by the exciton's binding. Where the gap is indirect, a value that isn't said to be direct or indirect may be the lowest direct gap.", "Measured: band gap 3.0 eV (perovskite, approximate).", "Measured: band gap 3.1 eV (perovskite).", "Measured: band gap 3.2 eV (perovskite).", "Measured: smallest direct gap 3.57 eV (cubic perovskite, single crystal, 300 K, STEM-EELS)."], "ground_state": {"method": "r²SCAN", "program": "dft", "energy_above_hull_meV_per_atom": 0, "band_gap_eV": 1.56, "band_gap_with_spin_orbit_eV": 1.57, "magnetic_order": "none"}, "notes_on_the_results": {"notes": ["On 128 k-points, with the screening and the empty bands cut off at 100 eV, G₀W₀'s gap is an unconverged 2.57 eV. Extrapolating the mesh, from 32 and 128 points, changes that by +0.03 eV. Extrapolating the basis, by runs with harder PAW files and cutoffs of up to 400 eV on a coarser mesh, and by a remainder that is fitted to higher cutoffs in small cells, changes it by +0.37 eV. The numerical error is about ±0.07 eV, mostly from the basis.", "Spin–orbit coupling changes r²SCAN's gap by under 0.02 eV.", "The remaining notes are on the crystal's structure and ground state.", "The crystal's relaxation began in space group I4/mcm with 10 atoms in the primitive cell, and ended within 0.03 Å of the higher symmetry of space group Pm-3m."]}, "run_times": {"this_property": ["G₀W₀@r²SCAN quasiparticle energies with their ground state, 6 runs (5 atoms): from 7 s (2×2×2 k-mesh, 181 bands, 100 eV screening cutoff) to 32 s (2×2×2 k-mesh, 1,306 bands, 400 eV screening cutoff) on 4 vCPUs (AMD EPYC), summing to 86 s.", "r²SCAN single point with band energies (5 atoms, 128 k-points, bands at 10 k-points): 6 s on 4 vCPUs (AMD EPYC).", "r²SCAN+SOC single point with band energies (5 atoms, 128 k-points, with a search for the band edges over many further k-points): 9 s on 4 vCPUs (AMD EPYC).", "Together these used 6.7 vCPU-minutes."]}}